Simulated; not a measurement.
{"formula": "Ti5Rh3", "space_group": "Im-3m", "property": "magnetic ground state among collinear orders", "method": {"name": "r²SCAN", "program": "dft", "known_error": "On metals with no moment on V to Ni or in an f shell in our tests, it told rightly whether a magnet has a net moment or is an antiferromagnet in 4 of 7, gave moments to 7 of 18 that have no magnetic order, and made weak magnets' moments several times too large. Its competing phases and elements may have used any of our builds. Put on one zero, their energies agreed within 0.13 meV per atom in nine of ten, but about one magnetic run in fifty ended in another state."}, "notes": ["The moments are spins alone, and a site's is that within a sphere whose radius is about 0.4 of its atom's shortest bond.", "A label such as Ti1 counts that element's sites, in the structure's order.", "r²SCAN can give a metal moments that are too large, or that the real one lacks, and can choose the wrong order."], "caution": "Some of these results are doubtful; see the notes after them.", "structure": {"cell": {"a": 6.208}, "sites": [["Ti", "2a", 0, 0, 0], ["Ti", "8c", 0.25, 0.25, 0.25], ["Rh", "6b", 0, 0.5, 0.5]], "relaxed_in": "r²SCAN", "starting_structure": "a calculated one, made by putting other elements into a structure from the Materials Project or the Crystallography Open Database and relaxing it with the learned potential PET-OMat"}, "values": {"magnetic_order": "antiferromagnetic", "kind_of_order_is_decided_in_this_method": true, "net_moment_μB_per_formula_unit": 0.0, "site_moments_μB": {"Ti1": [0.65, -0.65]}, "list_of_orders": [{"order": "the ground state's order (spins opposed in all of the Ti1–Ti1 pairs at 5.38 Å)", "energy_meV_per_magnetic_atom": -12.9}, {"order": "spins opposed in half of the Ti1–Ti1 pairs at 5.38 Å (0.5 μB on Ti)", "energy_meV_per_magnetic_atom": -6.3}, {"order": "no moments", "energy_meV_per_magnetic_atom": -1.0}, {"order": "parallel spins (0.3 μB on Ti)", "energy_meV_per_magnetic_atom": 0}]}, "ground_state": {"method": "r²SCAN", "program": "dft", "energy_above_hull_meV_per_atom": 62}, "notes_on_the_results": {"notes": ["By their coarse meshes of k-points, the list's energies can be several meV off.", "Another structure of this formula, one from Alexandria in space group P4/mmm, lies 50 meV per atom below the crystal.", "Spins are opposed in all of the Ti1–Ti1 pairs at 5.38 Å and in none at 6.21 Å. The spins form alternating (100) layers, 3.1 Å apart.", "This is the lowest state found from four collinear starts. The list's distances and energies, per magnetic atom, are from rougher runs with fewer k-points, on the structure relaxed from parallel spins. With the full k-points, and relaxed only where that promised a gain, this state lies 18.8 meV per magnetic atom below parallel spins. Relaxing this order promised next to no gain, so its structure is the one to which the parallel start relaxed. The atoms that count as magnetic here are 1/5 of the Ti."]}}